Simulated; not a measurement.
{"formula": "BaGeO3", "space_group": "P2_12_12_1", "property": "large polarons", "method": {"name": "r²SCAN, by Fröhlich's model and Feynman's solution of it, from the band masses, the Born charges and the vibrations at Γ", "program": "dft", "known_error": "In our tests on six simple semiconductors and halides, the electrons' coupling lay within 20% of the value that follows from measurements in five (listed by Devreese, arXiv:cond-mat/0004497) and was half of it in CuCl (whose measured phonon we took from memory), and holes, edges of d or f bands and compounds of Pb, Bi or Po weren't tested."}, "notes": ["Masses are in electron masses, at the polar phonons' energy from each band edge, and α is the Fröhlich coupling. The model leaves out short-range forces, which can trap a carrier whatever its α.", "Here k is in the reciprocal vectors of the cell that is given.", "The remaining notes are on the crystal's structure and ground state.", "A real form can lie above another if it is made at high pressure or temperature. DFT can also misrank two forms, as r²SCAN puts rutile above anatase, and hcp Co above bcc.", "The gap in r²SCAN is typically 20 to 30% too narrow, by our tests."], "structure": {"cell": {"a": 4.625, "b": 5.733, "c": 12.88}, "sites": [["Ba", "4a", 0.2239, 0.1832, 0.3606], ["Ge", "4a", 0.1745, 0.8072, 0.5761], ["O", "4a", 0.2096, 0.2864, 0.9491], ["O", "4a", 0.2371, 0.1025, 0.5884], ["O", "4a", 0.2446, 0.6154, 0.6757]], "relaxed_in": "r²SCAN", "starting_structure": "a calculated one from the Materials Project"}, "values": {"electron_frohlich_coupling": 2.98, "electron_polaron_binding_meV": 127, "electron_polaron_mass_m_e": 0.81, "hole_frohlich_coupling": 10.8, "hole_polaron_binding_meV": null, "hole_polaron_mass_m_e": null, "mean_longitudinal_polar_phonon_meV": 41}, "ground_state": {"method": "r²SCAN", "program": "dft", "energy_above_hull_meV_per_atom": 15, "magnetic_order": "none"}, "notes_on_the_results": {"notes": ["ε∞ is 3.07 and ε₀ is 11.1, and 1/ε∞ − 1/ε₀, as a mean over directions, is 0.235. The longitudinal polar modes that screen most lie between 17 and 101 meV. One mean stands for them only roughly.", "Electrons, at Γ: the conductivity mass is 0.43, and α uses ⟨√m⟩² = 0.43. Summed over the polar modes, α is 2.98, and with a mean phonon of 41 meV the length √(ħ/2mω) is 14.8 Å. The polaron is bound by 127 meV, and its mass is 0.81.", "Holes, at the zone-boundary point k = (0.5, 0, 0.5): the conductivity mass is 6.2, and α uses ⟨√m⟩² = 5.6, over 4 bands. Summed over the polar modes, α is 10.84, and with a mean phonon of 41 meV the length √(ħ/2mω) is 4.1 Å. The polaron is bound by 625 meV, and its mass is 1100. The bands' mixing, which is left out, would make the polaron heavier. By direction and band, the masses run from about 1.1 to 18 or more, so one mass stands for them only roughly. The polaron's binding and mass count as no value, since so strongly coupled a carrier may well trap itself and hop, which a large polaron's model doesn't describe. Another valley at a point near k = (0, 0.3, 0), 0.07 eV further from the gap, is left out.", "Each band within 0.12 eV of an edge is calculated out to 0.4 Å⁻¹ from it, and interpolated smoothly between the calculated directions. The conductivity mass is from the carriers' mean squared speed in those bands, by Boltzmann's weights. Their kT is set to two fifths of the phonons' energy, so that a parabolic band's current would be carried at that energy.", "For the coupling and the range of masses, a band is taken as a parabola in each direction, which understates α and the polaron's mass where it flattens further out. Where it doesn't reach the phonons' energy, the parabola is fitted where it comes nearest to that, and is rough. In the coupling, a split-off band counts by its Boltzmann factor at 300 K, or is left out if it's over 0.04 eV away and flat in some direction. A polaron's mass is the conductivity mass times the factor that Feynman's whole solution gives for the ellipsoid that best fits its band.", "The remaining notes are on the crystal's structure and ground state.", "The crystal lies 15 meV per atom above another structure of this formula, one from OQMD in space group C2/c."]}, "run_times": {"this_property": ["r²SCAN DFPT Γ-point phonons, permittivity and Born charges with their ground state (20 atoms, 24 k-points, 6×6×6 k-mesh for the field's response in a reduced basis): 9.6 min on 16 vCPUs (Intel Xeon).", "r²SCAN single point with band energies, 2 runs (20 atoms, 24 k-points, bands at 56 k-points): 14 to 38 s each on 16 vCPUs.", "r²SCAN single point with band energies, 3 runs (20 atoms, 24 k-points): from 29 s (bands at 8 k-points) to 37 s (bands at 12 k-points) on 4 vCPUs, summing to 95 s.", "Together these used 2.9 vCPU-hours."]}}